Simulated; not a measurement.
{"formula": "WFe3", "space_group": "P4/mmm", "property": "relaxed structure and formation energy", "method": {"name": "r²SCAN", "program": "dft", "known_error": "On magnetic metals in our tests, it missed measured formation enthalpies by 0.08 eV per atom and volumes by 2% on average. Its competing phases and elements may have used any of our builds. Put on one zero, their energies agreed within 0.13 meV per atom in nine of ten, but about one magnetic run in fifty ended in another state."}, "notes": ["A learned potential took the relaxation's first steps, and DFT finished it. No distortion of lower symmetry was looked for, except any that an order of spins or orbitals brings, so the crystal may be unstable against one.", "The values with spin–orbit coupling rest on a further run, with no atom moved and the spins started along c. All the others leave it out.", "The hull is built from a list of measured and predicted phases of these elements, in the same method. Most of those were relaxed by a learned potential and then loosely by DFT, which in a few left the potential's cell as it was.", "In our tests the cohesive energies of 22 transition metals missed by 0.4 eV per atom on average, and a compound carries its elements' errors in proportion.", "The states at the Fermi level are averaged over about 0.1 eV.", "A label such as Fe1 counts that element's sites, in the structure's order.", "The formation energy is relative to bcc W and ferromagnetic bcc Fe.", "r²SCAN puts the magnetic metals Cr, Fe and Co too low in energy beside many of their compounds, so one that has been made can seem unstable, most of all where that element is among its competing phases. In our tests, the formation energies of CoSb, Co₂P, Zr₂Co, HfCo₂, FeGe, FeSi and Cr₃Si lay about 0.1 to 0.2 eV per atom above measured ones, but those of Pt's alloys with Cr or Fe (CrPt₃, FePt, FePt₃ and Fe₃Pt) lay about as far below.", "r²SCAN can give a metal moments that are too large, or that the real one lacks, and can choose the wrong order."], "structure": {"cell": {"a": 2.913, "c": 5.921}, "sites": [["W", "1a", 0, 0, 0], ["Fe", "1b", 0, 0, 0.5], ["Fe", "2h", 0.5, 0.5, 0.2655]], "relaxed_in": "r²SCAN", "before_relaxation": {"source": "a calculated one from the Alexandria database", "space_group": "P4/mmm", "cell": {"a": 2.925, "c": 5.881}, "sites": [["W", "1a", 0, 0, 0], ["Fe", "1b", 0, 0, 0.5], ["Fe", "2h", 0.5, 0.5, 0.2651]]}}, "values": {"formation_energy_eV_per_atom": 0.103, "energy_above_hull_meV_per_atom": 103, "cohesive_energy_eV_per_atom": 5.39, "band_gap_eV": 0.0, "states_at_fermi_level_per_eV_per_atom": 0.52, "unenhanced_sommerfeld_coefficient_mJ_per_K2_per_mol_of_atoms": 1.22, "density_g_per_cm3": 11.61, "volume_Å3_per_atom": 12.56, "magnetic_order": "ferromagnetic", "kind_of_order_is_decided_in_this_method": true, "net_moment_μB_per_formula_unit": 6.68, "formation_energy_with_spin_orbit_eV_per_atom": 0.107, "band_gap_with_spin_orbit_eV": 0.0, "states_at_fermi_level_with_spin_orbit_per_eV_per_atom": 0.52, "dimensions_of_bonding": 3, "is_polar": false, "nearest_neighbours_Å": {"Fe–Fe": 2.48, "W–Fe": 2.59}, "neighbours": {"W": "10 Fe (8 at 2.59 and 2 at 2.96 Å) and 4 W at 2.91 Å", "Fe1": "12 Fe (8 at 2.48 and 4 at 2.91 Å) and 2 W at 2.96 Å", "Fe2": "9 Fe (4 at 2.48, 1 at 2.78 and 4 at 2.91 Å) and 4 W at 2.59 Å"}, "lowest_mixture_of_other_formulas": [{"formula": "Fe", "share_of_atoms": 0.75}, {"formula": "W", "share_of_atoms": 0.25}], "energy_above_that_mixture_meV_per_atom": 103}, "notes_on_the_results": {"notes": ["Another structure of this formula, one from the Materials Project in space group Cmcm, lies 108 meV per atom above the crystal."]}, "run_times": {"relaxation_and_ground_state": ["The learned potential PET-OMat, first guess at the structure, which DFT may not use (4 atoms): 9 s on 4 vCPUs (AMD EPYC).", "r²SCAN single point, 19 runs: from 6 s (4 atoms, 968 k-points, light settings) to 33 s (8 atoms, 512 k-points, spin-polarised, light settings) on 4 vCPUs (Intel Xeon), summing to 5.4 min.", "r²SCAN single point, 3 runs (spin-polarised, light settings): from 9 s (8 atoms, 500 k-points) to 15 s (8 atoms, 512 k-points) on 16 vCPUs (Intel Xeon), summing to 35 s.", "r²SCAN relaxation (4 atoms, 810 k-points, spin-polarised, 6 steps): 22 s on 4 vCPUs (Intel Xeon).", "r²SCAN relaxation, 4 runs (spin-polarised): from 12 s (8 atoms, 360 k-points, 4 steps) to 31 s (8 atoms, 400 k-points, 11 steps) on 16 vCPUs, summing to 79 s.", "r²SCAN single point, 6 runs (4 atoms, spin-polarised, light settings): from 19 s (800 k-points) to 27 s (968 k-points) on 4 vCPUs (Intel Xeon), summing to 2.3 min.", "r²SCAN single point with band energies (4 atoms, 4,096 k-points, bands at 364 k-points, spin-polarised): 8 s on 16 vCPUs (AMD EPYC).", "r²SCAN single point with density of states (4 atoms, 2,744 k-points, spin-polarised): 38 s on 4 vCPUs (Intel Xeon).", "r²SCAN+SOC single point with density of states (4 atoms, 2,744 k-points): 24 s on 16 vCPUs (Intel Xeon).", "Together these used 74 vCPU-minutes."]}}